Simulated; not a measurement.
{"formula": "Ac4FeOS6", "space_group": "Cm", "property": "electric field gradients and quadrupole couplings", "method": {"name": "r²SCAN", "program": "dft", "known_error": "In our tests on 74 crystals, none a known magnet or with a U, 83 quadrupole couplings lay typically 10% from the measured ones, but small ones can be far off, and in four salts with nearly degenerate d orbitals Fe's Mössbauer splittings were mostly 1.6 to 3 times too large."}, "notes": ["The gradients are for atoms at rest. Vzz is the tensor's principal value of largest size. A coupling is the size of eQVzz/h, for the isotope's tabulated quadrupole moment Q (Stone, IAEA, INDC(NDS)-0833, 2021). A site's number counts its element's sites in the structure's order.", "The gradients are those of the magnetic state, whose order, uneven filling of the orbitals or slight distortion can give a site a gradient or an asymmetry that the structure's symmetry forbids. Where it makes a site's atoms differ, the largest is given. An NQR line leaves out the hyperfine field of that order, which would split it.", "The values leave out spin–orbit coupling.", "The remaining notes are on the crystal's structure and ground state.", "r²SCAN can choose the wrong magnetic order, or give one to a crystal that really has none."], "caution": "Some of these results are doubtful; see the notes after them.", "values": {"sites": {"Fe1": {"Vzz_1e21_V_per_m2": 5.74, "asymmetry": 0.19}, "Fe2": {"Vzz_1e21_V_per_m2": 6.03, "asymmetry": 0.62}, "Ac1": {"Vzz_1e21_V_per_m2": -25.7, "asymmetry": 0.52}, "Ac2": {"Vzz_1e21_V_per_m2": -41.0, "asymmetry": 0.07}, "Ac3": {"Vzz_1e21_V_per_m2": -43.3, "asymmetry": 0.11}, "Ac4": {"Vzz_1e21_V_per_m2": -25.6, "asymmetry": 0.11}, "Ac5": {"Vzz_1e21_V_per_m2": -25.6, "asymmetry": 0.06}, "Ac6": {"Vzz_1e21_V_per_m2": -24.7, "asymmetry": 0.22}, "O1": {"Vzz_1e21_V_per_m2": 1.26, "asymmetry": 0.12, "Vzz_axis": "along c (towards a neighbouring Ac)", "isotope": "17O", "quadrupole_coupling_size_MHz": 0.781, "highest_NQR_line_MHz": 0.234}, "O2": {"Vzz_1e21_V_per_m2": 1.26, "asymmetry": 0.07, "Vzz_axis": "along c (towards a neighbouring Ac)", "isotope": "17O", "quadrupole_coupling_size_MHz": 0.782, "highest_NQR_line_MHz": 0.234}, "S1": {"Vzz_1e21_V_per_m2": -3.91, "asymmetry": 0.99, "isotope": "33S", "quadrupole_coupling_size_MHz": 6.57, "highest_NQR_line_MHz": 3.79}, "S2": {"Vzz_1e21_V_per_m2": 1.38, "asymmetry": 0.17, "isotope": "33S", "quadrupole_coupling_size_MHz": 2.31, "highest_NQR_line_MHz": 1.16}, "S3": {"Vzz_1e21_V_per_m2": 1.27, "asymmetry": 0.4, "isotope": "33S", "quadrupole_coupling_size_MHz": 2.13, "highest_NQR_line_MHz": 1.09}, "S4": {"Vzz_1e21_V_per_m2": 4.22, "asymmetry": 0.4, "isotope": "33S", "quadrupole_coupling_size_MHz": 7.08, "highest_NQR_line_MHz": 3.63}, "S5": {"Vzz_1e21_V_per_m2": 4.42, "asymmetry": 0.16, "isotope": "33S", "quadrupole_coupling_size_MHz": 7.42, "highest_NQR_line_MHz": 3.72}, "S6": {"Vzz_1e21_V_per_m2": 1.24, "asymmetry": 0.86, "isotope": "33S", "quadrupole_coupling_size_MHz": 2.07, "highest_NQR_line_MHz": 1.16}, "S7": {"Vzz_1e21_V_per_m2": 1.8, "asymmetry": 0.31, "isotope": "33S", "quadrupole_coupling_size_MHz": 3.03, "highest_NQR_line_MHz": 1.54}, "S8": {"Vzz_1e21_V_per_m2": 4.04, "asymmetry": 0.24, "isotope": "33S", "quadrupole_coupling_size_MHz": 6.77, "highest_NQR_line_MHz": 3.42}}}, "structure": {"cell": {"a": 16.982, "b": 9.734, "c": 7.254, "beta": 90.82}, "sites": [["Fe", "2a", 0, 0, 0], ["Fe", "2a", 0.0051, 0, 0.6559], ["Ac", "2a", 0.1968, 0, 0.4201], ["Ac", "2a", 0.3369, 0, 0.9573], ["Ac", "2a", 0.6632, 0, 0.4603], ["Ac", "2a", 0.8001, 0, 0.9281], ["Ac", "4b", 0.0968, 0.2967, 0.922], ["Ac", "4b", 0.4019, 0.2079, 0.4256], ["O", "2a", 0.3334, 0, 0.3036], ["O", "2a", 0.6654, 0, 0.8031], ["S", "2a", 0.1294, 0, 0.0168], ["S", "2a", 0.4715, 0, 0.7008], ["S", "2a", 0.5273, 0, 0.2019], ["S", "2a", 0.8782, 0, 0.5545], ["S", "4b", 0.0653, 0.1913, 0.5369], ["S", "4b", 0.2337, 0.2959, 0.2066], ["S", "4b", 0.266, 0.205, 0.7023], ["S", "4b", 0.4334, 0.3044, 0.0316]], "relaxed_in": "r²SCAN", "starting_structure": "a guess, made by putting other elements into another crystal's structure, and relaxing or resizing it with learned potentials"}, "ground_state": {"method": "r²SCAN", "program": "dft", "energy_above_hull_meV_per_atom": 8, "magnetic_order": "antiferromagnetic"}, "notes_on_the_results": {"notes": ["By Löwdin's projections, O1's p orbital along the axis of Vzz holds 1.60 electrons, and the two across it 1.63 each on average; O2's p orbital along the axis of Vzz holds 1.60 electrons, and the two across it 1.62 each on average. These counts move charge from anions to cations, so they compare only between sites with like neighbours, and to about 0.03 electron. In our tests an imbalance of under 0.2 electron followed the gradient poorly.", "We haven't compared a gradient at Ac1, Ac2, Ac3, Ac4, Ac5 and Ac6 with measurement, so the known error doesn't cover it.", "Where the asymmetry is near 1, Vzz's sign and axis say little.", "The remaining notes are on the crystal's structure and ground state.", "The crystal's relaxation began in space group P3m1 with 24 atoms in the primitive cell, and didn't keep that symmetry.", "Without a U, the gap in r²SCAN of a compound with moments on an open d shell can be several times too narrow."]}, "run_times": {"this_property": ["r²SCAN single point with electric field gradients (48 atoms, 36 k-points, spin-polarised): 3.5 min on 16 vCPUs (Intel Xeon).", "r²SCAN single point (48 atoms, 36 k-points, spin-polarised): 4.0 min on 16 vCPUs (Intel Xeon).", "Together these used 2.0 vCPU-hours."]}}